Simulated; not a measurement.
{"formula": "CaPb2WO6", "space_group": "P2_1/c", "property": "Bader charges", "method": {"name": "r²SCAN, with Bader's analysis of the density", "program": "our DFT code", "known_error": "In our tests on over 100 crystals, our DFT code's and VASP's mean charges of an element differed by 0.01 e in the median, and by about 0.3 e at most, in perchlorates, where our DFT code's match a calculation with all the electrons."}, "notes": ["A Bader charge is not an oxidation state: in a salt it's usually smaller, and in an alloy it also counts how the atoms share the space.", "Our own script averages the atoms' charges, and gives any maximum of the density on a bond between two like atoms of a non-metal or metalloid to those atoms.", "The values leave out spin–orbit coupling.", "The remaining notes are on the crystal's structure and ground state.", "The gap in r²SCAN is typically 20 to 30% too narrow, by our tests.", "With spin–orbit coupling a gap in r²SCAN is usually too narrow, so it needn't be nearer the real one than the gap without."], "structure": {"cell": {"a": 5.833, "b": 5.863, "c": 10.104, "beta": 125.2}, "sites": [["Ca", "2a", 0, 0, 0], ["Pb", "4e", 0.2449, 0.0304, 0.7513], ["W", "2d", 0.5, 0, 0.5], ["O", "4e", 0.1921, 0.1869, 0.4571], ["O", "4e", 0.2772, 0.7293, 0.4562], ["O", "4e", 0.3587, 0.02, 0.2743]], "relaxed_in": "r²SCAN", "starting_structure": "a calculated one from the Alexandria database"}, "values": {"mean_charges_e": {"Ca": 1.6, "Pb": 1.43, "W": 3.12, "O": -1.26}, "mean_basin_volumes_Å3": {"Ca": 11.2, "Pb": 20.4, "W": 8.6, "O": 13.5}}, "ground_state": {"method": "r²SCAN", "program": "our DFT code", "energy_above_hull_meV_per_atom": 54, "magnetic_order": "none"}, "run_times": {"this_property": ["Our DFT code, r²SCAN single point with Bader charges (20 atoms, 150 k-points): 6 s on 16 vCPUs (AMD EPYC)."]}}